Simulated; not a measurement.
{"formula": "WS2", "space_group": "P6_3/mmc", "property": "point defect", "of": {"defect": "S vacancy"}, "method": {"name": "HSE06 supercell at one k-point, with the atoms relaxed from where r²SCAN+rVV10 left them after a search in PBEsol, and corrected for its size, with r²SCAN+rVV10's changes of energy in a larger supercell of 114 atoms", "program": "VASP 6.6.1, with our DFT code for the band gap and the permittivities, and pydefect 0.10.1 for the correction", "known_error": "Seven anion vacancies' levels were 0.5 eV from measured ones on average; those tests had no larger supercell and no relaxation in the hybrid."}, "notes": ["Charges from +2 to −2 were calculated, in a supercell of 54 atoms whose images lie 9.5 Å apart. There, at one mean-value k-point, away from Γ, VASP relaxed nine defect structures with PBEsol, and then, with r²SCAN+rVV10, the best at each charge that the defect held. A relaxation stops, often at its first step in the second functional, once it is predicted to gain under 4 meV more in the first or 8 meV in the second, and that gain is counted. One that runs out of steps may have up to 50 meV left. The size correction (after Kumagai and Oba) uses a static permittivity of 5.4 to 13.3 by axis.", "The remaining notes are on the crystal's structure and ground state.", "The gap in r²SCAN+rVV10 is typically 20 to 30% too narrow, by our tests."], "structure": {"cell": {"a": 3.17, "c": 12.492}, "sites": [["W", "2c", "1/3", "2/3", 0.25], ["S", "4f", "1/3", "2/3", 0.6249]], "relaxed_in": "r²SCAN+rVV10", "starting_structure": "a measured one from the Crystallography Open Database"}, "values": {"host_band_gap_eV": 1.59, "stable_charges": [0, -1], "transition_levels": [{"charges": "0/-1", "above_valence_band_eV": 1.18, "below_conduction_band_eV": 0.41}], "capture_of_a_carrier": {"charge_before": -1, "captures": "hole", "zero_phonon_line_eV": 1.18, "relaxation_energy_eV": 0.1, "mean_phonon_energy_meV": 24, "huang_rhys_factor": 4.1, "classical_barrier_to_nonradiative_capture_eV": 2.95, "emission_peak_if_radiative_eV": 1.08, "emission_width_at_300_K_eV": 0.17}}, "ground_state": {"method": "r²SCAN+rVV10", "program": "our DFT code", "energy_above_hull_meV_per_atom": 0, "magnetic_order": "none"}, "notes_on_the_results": {"notes": ["VASP then relaxed the perfect cell and three of the defect's structures in HSE06, on the same lattice but without dispersion forces. The perfect cell's atoms moved by up to 0.02 Å, which gained 0.13 eV, and the defect's structures were given the same moves beforehand. The valence-band top is the perfect cell's highest level, moved by r²SCAN's step from its k-point to the true top. The gap of 1.59 eV is HSE06's by our DFT code on r²SCAN's structure, plus the 0.01 eV by which relaxing widened it at the cell's k-point. These values leave out spin–orbit coupling, which narrows the ground state's gap by 0.05 eV.", "With r²SCAN+rVV10, VASP also relaxed the states that are stable or nearly so in a larger supercell, of 114 atoms whose images lie 13.8 Å apart, and corrected them likewise. That changed their energies by −0.10 eV at 0, −0.15 eV at −1 and −0.19 eV at −2. HSE06 wasn't run in that cell, and its energies at those charges are given the same changes.", "As the Fermi level rises through the gap, the defect's charge goes from 0 to −1. (0/−1) lies 1.18 eV above the valence-band top and 0.41 eV below the conduction-band bottom. No positive state was found to be stable in the gap.", "Counting from the valence-band top, the study from r²SCAN+rVV10's energies, in HSE06's gap of 1.58 eV on r²SCAN's structure, has (0/−1) at 1.16 eV.", "At a charge of 0, its 3 nearest W (at first 2.40 Å away) move about 0.05 Å inwards. At a charge of −1, with one unpaired electron and 78% of the atoms' spin on two W, its 3 nearest W (at first 2.40 Å away) move by under 0.05 Å on average.", "The defect's own relaxation in HSE06 gained 0.00 eV at 0, 0.00 eV at −1 and 0.02 eV at −2.", "At a charge of −1 the defect can capture a hole from the valence-band top, which frees 1.18 eV. The atoms then move, by 1.7 amu^½ Å in mass-weighted distance, and give 0.10 eV to phonons, so the emission peaks at 1.08 eV. By the forces that set off that motion, the phonons' mean energy is 24 meV, and so the Huang–Rhys factor is 4.1. That makes the band 0.12 eV wide at half its height in the cold, and 0.17 eV at 300 K. The two states' parabolas cross 3.0 eV up, which is the classical barrier to capture without light. Any error in HSE06's gap passes into these energies. Stiff modes rule the phonons' mean energy, so the Huang–Rhys factor is a lower bound. In our one test, HSE06 put the emission of C in GaN 0.6 eV too low."]}, "run_times": {"this_property": ["Our DFT code, r²SCAN single point, 2 runs (6 atoms): 5 s (98 k-points) and 5 s (432 k-points) on 4 vCPUs (AMD EPYC).", "Our DFT code, r²SCAN single point with band energies, 4 runs (6 atoms): from 4 s (98 k-points, bands at 7 k-points) to 5 s (98 k-points, bands at 21 k-points) on 4 vCPUs (AMD EPYC), summing to 18 s.", "Our DFT code, HSE06 single point with band energies (6 atoms, 243 k-points, bands at 4 k-points): 33 s on 16 vCPUs (AMD EPYC).", "Our DFT code, r²SCAN DFPT Γ-point phonons, permittivity and Born charges with their ground state (6 atoms, 243 k-points, 243-point k-mesh for the density and further k-points of its own for the field's response): 18 s on 16 vCPUs (AMD EPYC).", "pydefect, finite-size charge corrections, 14 runs: 2 to 3 s each on 4 vCPUs, summing to 33 s.", "Its runs, timed or not, include those on the perfect crystal, and the semilocal search for the defect's structures."]}}